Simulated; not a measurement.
{"material": "an amorphous solid of 72.2% SiO₂, 27.8% Na₂O by moles", "nominal_atomic_percent": {"Na": 18.53, "O": 57.4, "Si": 24.07}, "how_its_cells_were_made": "The learned potential PET-MAD-S 1.6 cooled 6 melts of about 98 atoms (starting temperature 3600 to 4200 K) at 79 to 93 K/ps, with its pressure corrected to DFT's, to 45% of their starting temperature, and then to 300 K in a few ps. VASP, in r²SCAN+rVV10 without spin, then relaxed each glass's atoms and volume at 0 K. Springs kept the hot anions from pairing. So fast a quench leaves more disorder than a real glass has, and the composition may really crystallise or unmix.", "cells": 6, "density": {"method": "The volume that VASP's r²SCAN+rVV10 gave after the learned potential's quench.", "known_error": "It was 4% from the measured density (root mean square) in 45 oxide glasses and dense films.", "g_per_cm3": 2.42}, "thermal_conductivity": {"method": "Calculated by the harmonic theory of Allen and Feldman, in r²SCAN+rVV10 without spin, by our plane-wave PAW DFT code. That relaxed each cell's atoms again at its volume, to 0.003 eV/Å, and found its force constants by perturbation theory, at 500 eV and Γ. They were interpolated to 4×4×4 wavevectors, with the long-ranged forces of the Born charges. A mode's diffusivity sums its couplings to the others by the heat flux, and we gave that sum's delta function a Gaussian's standard deviation of 1.2 to 1.3 meV, which is four spacings of the lower half of the modes. The modes have Bose–Einstein statistics, and the structure is frozen at every temperature. Anharmonicity, the long free paths of sound waves, any electrons' heat and a film's interfaces are left out.", "known_error": "It usually reads low, and it failed its check on films. For about 55 bulk oxide glasses at room temperature, it gave a median 0.8 of the measured value, and 0.65 to 1.1 for eight in ten. About a quarter of those were measured as diffusivities, which we multiplied by our own heat capacities. For 19 oxide and nitride films the median was 0.8 too, but that range was 0.5 to 1.6, and it predicted the changes between one laboratory's films no better than assuming none. In–Zn and In–Ga–Zn oxides read 0.45 to 0.75, and no oxide of Hf or Zr could be checked. Other temperatures are nearly unchecked, and the cold values can be much lower still, as Si₃N₄'s was at 100 K.", "numerical_tests": "In tests on three to fourteen oxide cells each, other k-points, a higher cutoff or HSE06 moved the value at 300 K by under 2%. Twice the atoms moved Al₂O₃'s by 2%, and SiO₂'s by −1 ± 8%. VASP's force constants, with our own sum, agreed within 3% in two cells.", "at_300_k_w_per_m_k": 0.8, "its_standard_error_over_the_cells": 0.03, "by_cell_at_300_k_w_per_m_k": {"1": 0.837, "2": 0.785, "3": 0.717, "4": 0.91, "5": 0.75, "6": 0.801}, "thermal_diffusivity_at_300_k_mm2_per_s": 0.4, "by_temperature_w_per_m_k": {"100 K": 0.447, "150 K": 0.592, "200 K": 0.686, "250 K": 0.752, "300 K": 0.8, "400 K": 0.866, "500 K": 0.907, "600 K": 0.934}}, "minimum_thermal_conductivity": {"method": "Cahill and Pohl's formula, for comparison, with the speeds of sound from Voigt's averages of VASP's r²SCAN+rVV10 elastic constants. For those a learned potential proposed how the ions follow a strain.", "known_error": "For about 75 oxides and nitrides, the value at 300 K was a median 1.0 times the measured one, and 0.7 to 1.6 for eight in ten. Such cells' Young's moduli average about a fifth under the measured ones, so the speeds are probably a tenth low.", "longitudinal_and_transverse_speeds_km_per_s": [5.09, 3.01], "at_300_k_w_per_m_k": 0.96, "at_high_temperature_w_per_m_k": 1.1}, "thermodynamics": {"method": "Our harmonic sums over the same r²SCAN+rVV10 modes of our DFT code, at constant volume.", "known_error": "They weren't checked against measurements. They leave out anharmonicity, expansion, the glass transition and the configurational entropy.", "heat_capacity_j_per_g_k": {"100 K": 0.358, "150 K": 0.523, "200 K": 0.648, "250 K": 0.746, "300 K": 0.826, "400 K": 0.944, "500 K": 1.02, "600 K": 1.07}, "vibrational_entropy_at_300_k_j_per_k_and_mole_of_atoms": 18.1, "zero_point_energy_mev_per_atom": 87.6}, "vibrations": {"method": "Our sums over the same harmonic r²SCAN+rVV10 modes and Allen–Feldman diffusivities of our DFT code, with the cells pooled. A participation ratio is 1 where all atoms share a mode's energy equally.", "known_error": "They weren't checked against measurements. In four cells of various glasses, VASP's wavenumbers agreed within about 5 cm⁻¹ (root mean square). So small a cell describes the lowest band poorly, and overstates a localised mode's participation ratio.", "columns": ["per cent of the modes", "their mean diffusivity in mm²/s", "per cent of the conductivity at 300 K", "their mean participation ratio at Γ", "per cent of the infrared intensity at Γ, by the Born charges of every cell"], "by_wavenumber_per_cm": {"0 to 100": [8.7, 0.686, 22.2, 0.32, 0.8], "100 to 200": [17.8, 0.503, 32.1, 0.34, 2.8], "200 to 300": [14.9, 0.398, 19.8, 0.38, 3.5], "300 to 400": [11.9, 0.299, 10.6, 0.42, 4.1], "400 to 500": [11.5, 0.292, 8.7, 0.43, 11.5], "500 to 600": [4.6, 0.159, 1.6, 0.32, 2.5], "600 to 700": [4.4, 0.203, 1.5, 0.29, 3.0], "700 to 800": [5.6, 0.175, 1.4, 0.22, 5.6], "800 to 900": [2.1, 0.064, 0.2, 0.11, 4.4], "900 to 1000": [5.0, 0.115, 0.5, 0.12, 24.4], "1000 to 1100": [8.0, 0.192, 1.0, 0.2, 25.4], "1100 to 1200": [5.3, 0.237, 0.6, 0.16, 11.4], "1200 to 1300": [0.3, 0.118, 0.0, 0.03, 0.7]}}, "dielectric_response": {"method": "Perturbation theory in r²SCAN+rVV10 by our DFT code, on a shifted 2×2×2 mesh, with the ions' part from the harmonic modes at Γ. One soft mode can dominate that part in a cell, so these are medians over every cell.", "known_error": "These weren't themselves checked against measurements. In 356 oxide cells both constants were a median 2% above those of a method in VASP, whose static constant erred by about 25% against measured oxides. That one was 1.6 to 1.8 times too high for five of nine films with much La or Zr, and only 0.4 to 0.6 of the four highest measured constants, those of Nb₂O₅, SrTa₂O₆, LaLuO₃ and a bismuth borate.", "electronic_dielectric_constant": 2.25, "static_dielectric_constant": 6.26, "mean_born_charges_e": {"Na": 1.06, "O": -1.6, "Si": 3.01}}, "run_times": ["r²SCAN+rVV10 relaxation, perturbation theory with a field and Allen–Feldman sums in our DFT code, 6 runs (96 to 99 atoms): 343 to 507 s each on 16 vCPUs (AMD EPYC)."]}